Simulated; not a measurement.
{"formula": "YMgZn4", "space_group": "F-43m", "property": "plasma frequency and Fermi velocity", "method": {"name": "r²SCAN", "program": "The DFT code and BoltzTraP2 26.3.1", "known_error": "In our tests on 28 metals, its plasma frequencies missed the measured ones by 13% in the median and were mostly too high, most of all in the magnets Fe and FeSn, at 1.7 and 2.6 times the measured."}, "notes": ["BoltzTraP2 interpolated the bands from 1059 irreducible k-points. The sums over the Fermi surface are at 300 K, without spin–orbit coupling. The plasma frequency is Drude's, unscreened. All electrons are taken to have one mean free path λ, which isn't calculated. Correlations that make electrons heavier are left out."], "caution": "The crystal's structure or ground state is in some doubt; see the notes after the results.", "structure": {"cell": {"a": 7.499}, "sites": [["Y", "4a", 0, 0, 0], ["Mg", "4c", 0.25, 0.25, 0.25], ["Zn", "16e", 0.6258, 0.6258, 0.6258]], "relaxed_in": "r²SCAN", "starting_structure": "a calculated one from the Alexandria database"}, "values": {"plasma_frequency_eV": 5.1, "rms_fermi_velocity_1e5_m_per_s": 7.36, "resistivity_times_mean_free_path_1e-16_ohm_m2": 14.5}, "ground_state": {"method": "r²SCAN", "program": "dft", "energy_above_hull_meV_per_atom": 64, "magnetic_order": "none"}, "notes_on_the_results": {"notes": ["On their own k-mesh, these sums have 0.32 states per eV and atom at the Fermi level.", "The remaining notes are on the crystal's structure and ground state.", "Another structure of this formula, one from Alexandria in space group P6/mmm, lies 63 meV per atom below the crystal."]}, "run_times": {"this_property": ["r²SCAN single point with band energies, 7 runs (6 atoms, 432 k-points): from 5 s (bands at 35 k-points) to 31 s (bands at 320 k-points) on 4 vCPUs, summing to 2.0 min.", "r²SCAN single point with band energies, 2 runs (6 atoms, 432 k-points): 9 s (bands at 455 k-points) and 13 s (bands at 1,059 k-points) on 16 vCPUs.", "BoltzTraP2, band interpolation and Boltzmann transport, 5 runs (6 atoms, 5 bands): from 11 s (35 irreducible k-points) to 21 s (1,059 irreducible k-points) on 4 vCPUs (Intel Xeon), summing to 69 s.", "Together these used 18 vCPU-minutes."]}}